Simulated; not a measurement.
{"step": "RuCl2(CO)3* → RuCl2(CO)2* + CO*", "covered_by": "Si*, 12 in the cell, or 11.8 a nm²", "face": "Ru(0001)", "about": "Part of a network of reactions for the thermal atomic layer deposition of Ru on itself. The slab was cut from the crystal at rev-vdW-DF2's lattice (a = 2.711, c = 4.276 Å), and is 6.4 Å thick, with its lowest 50% of atoms held. In rev-vdW-DF2's tests of this slab with Cl, CO and an adatom, a finer k-mesh than the energies' moved an energy of adsorption by up to 0.01 eV (0.5%), a wider cell (where the site was the same) by 0.01 eV (0.6%), and more held layers by 0.07 eV (3.3%), where the percentages are of those energies' mean size.", "method": "Plane-wave PAW DFT in our DFT code. rev-vdW-DF2 made the structures and vibrations, from starts that learned potentials proposed, and r²SCAN+rVV10, optB88-vdW and RPBE are single points on those structures. optB88-vdW is close kin to rev-vdW-DF2, so their agreement shows little. RPBE has no dispersion, so it binds large fragments too weakly, to the slab and to each other. A star marks what is adsorbed. Energies are electronic, with no zero-point energy unless they say so. PET-MAD ran with D3 dispersion. The slab is Ru64, with its lowest 32 atoms held, in a cell of 1.02 nm² by 27.5 Å, with a dipole correction. Its k-mesh is 2×2 shifted for structures and 3×3 shifted for energies, which are extrapolated from a Gaussian smearing of 0.2 eV. Each energy had a search for lower electronic states. rev-vdW-DF2's also tested for a magnet, and the other methods have spin only where it found one. In a bond or a structure the slab's atoms are marked (s) and the layer's (l), and z is from the slab's highest atom under the layer alone. Atoms count as bonded within 1.22 times the sum of their covalent radii plus 0.1 Å, and hollows of different stacking aren't told apart. Wavenumbers are with the slab held still, so by the reduced mass the stretch of a bond to one of its atoms is too low, by up to about half where that atom is much the lighter. The layer is held still too, so the stretch of a heavy atom's bond to one of its light atoms can be several times too low. The layer serves as the surface. Its atoms stay near their places in the lowest arrangement found in which all touch the slab, and none of the slab's moves by over about 1.8 Å. Each energy is taken against that layer alone. Whatever the equation names is added to the whole layer. Whether such a layer would form, or last at a process's temperature, isn't tested here. Each reactant and product is at its lowest found, in a cell of its own with the whole layer.", "the_layer_alone_in_rev-vdW-DF2": {"copies_by_their_bonds": {"Si to 3 Ru": 12}, "contacts_of_bonding_length_between_copies": {"Si–Si": 16}}, "search": "The learned potential PET-MAD began 18 scans and 40 guesses with the bonds half made, and refined the lowest. DFT tried 3 of its lowest paths, and a lower one may exist. Moves between sites are taken to be faster than the step.", "known_errors": ["Against 15 barriers of small molecules on Ru, Rh, Ir and NiAl, derived from measurements (three are those of functionals that match molecular beams, one of them RPBE), the mean absolute error was 0.41 eV (46% of the mean size) in rev-vdW-DF2, 0.50 (55%) in r²SCAN+rVV10, 0.35 (39%) in optB88-vdW and 0.16 (18%) in RPBE. On average rev-vdW-DF2 put the 7 from the gas 0.56 eV (77%) too low, the 5 splittings on the surface 0.29 eV (31%) too low and the 3 recombinations 0.28 eV (22%) too high. In rev-vdW-DF2, 29 differences between them of over 0.2 eV (0.87 on average) were 58% off, and 86% had the right sign. So rev-vdW-DF2 missed our pass mark (0.2 eV and 25%, with differences under 50% off and 85% right in sign). RPBE met it. Trends between faces are barely tested. No measured case had a halogen, a precursor or a large ligand, or was on Mo or a silicide.", "In all 26 whole reactions that were checked against tabulated enthalpies (of metal halides, carbonyls and RuO₄), all four methods put the way from the gaseous precursor to the film too far uphill, by a mean 1.6 to 1.9 eV a molecule (47% to 57% of the mean size). Their spread doesn't show this error, and how it's shared among the steps is unknown.", "That check is of clean faces. Among spectators only two values were checked, water's binding among O on Ru and CO's barrier to burning among O on Rh (with 0.44 of a layer, against the measured 0.5), and the mean absolute error was 0.18 eV (20% of the mean size) in rev-vdW-DF2, 0.33 (37%) in r²SCAN+rVV10, 0.18 (21%) in optB88-vdW and 0.27 (30%) in RPBE. These are too few for a pass.", "A lower arrangement may exist. A fragment that is no step's reactant has seldom had such a start.", "Of 161 random states and tops on covered faces, a search twice as long from another seed found one lower by over 0.1 eV for 29 (18%), by 1.12 eV at most, and only a higher one for 25. It found one for 1 of the 2 that had none.", "In 14 random cases with no spin in the narrower cells, VASP's r²SCAN+rVV10 gave the saddles' heights over their two ends within 0.008 eV of this program's on average (1.0% of their mean size), and 0.04 eV at worst."], "outcome": "The top is a saddle that was converged on DFT's forces, with a negative curvature along its mode. DFT relaxations from its two sides gave the structures before and after it. Those could stop at 0.05 eV/Å, so either may be a shelf and no true minimum.", "top_above_the_reactants_eV": {"covered": {"rev-vdW-DF2": 1.08, "r²SCAN+rVV10": 1.15, "optB88-vdW": 1.07, "RPBE": 1.12, "range": "0.08 eV, 7% of their mean size (0.08 eV without RPBE)"}, "clean": {"rev-vdW-DF2": 0.2, "r²SCAN+rVV10": 0.15, "optB88-vdW": 0.2, "RPBE": 0.19}}, "top_above_the_free_molecule_eV": {"covered": {"rev-vdW-DF2": -2.42, "r²SCAN+rVV10": -2.91, "optB88-vdW": -2.39, "RPBE": -0.81, "range": "2.10 eV, 98% of their mean size (0.52 eV without RPBE)", "signs": "agree"}, "clean": {"rev-vdW-DF2": -4.63, "r²SCAN+rVV10": -5.22, "optB88-vdW": -4.54, "RPBE": -2.5}}, "rise_of_the_top_from_the_clean_face_eV": {"rev-vdW-DF2": 2.22, "r²SCAN+rVV10": 2.31, "optB88-vdW": 2.15, "RPBE": 1.7, "range": "0.61 eV, 29% of their mean size (0.16 eV without RPBE)", "signs": "agree"}, "rates": {"about": "By transition-state theory, at kT/h over the highest in free energy of the top and the two sides, with no tunnelling, diffusion or count of equivalent paths. Where two fragments meet, a constant is per site, and is to be multiplied by both coverages. The adsorbate's atoms vibrate harmonically on a rigid slab, with imaginary modes and those under 50 cm⁻¹ raised to that, which understates the entropy of what is loosely bound. They leave out the layer's own vibrations and the entropy of its arrangements. The products apart have no energy here, so no rise to them is counted.", "°C": [200, 300, 400], "forward": {"rev-vdW-DF2_zero_point_change_to_the_top_eV": -0.04, "rev-vdW-DF2_prefactor_over_the_top_at_300_°C_per_s": "8.0e+12", "log10_rate_constant_per_s": {"rev-vdW-DF2": [1.7, 3.7, 5.1], "r²SCAN+rVV10": [1.0, 3.1, 4.6], "optB88-vdW": [1.8, 3.8, 5.2], "RPBE": [1.4, 3.4, 4.9], "range": [0.8, 0.7, 0.6], "range_without_RPBE": [0.8, 0.7, 0.6]}}, "from_the_gas": {"about": "Of an ideal gas that is trapped at every collision, and then either leaves or takes this step, on 15 sites a nm².", "collisions_per_site_and_s_at_10_Pa": [5000.0, 4600.0, 4200.0], "log10_chance_per_collision": {"rev-vdW-DF2": [0.0, 0.0, 0.0], "r²SCAN+rVV10": [0.0, 0.0, 0.0], "optB88-vdW": [0.0, 0.0, 0.0], "RPBE": [0.0, 0.0, -0.1], "range": [0.0, 0.0, 0.1], "range_without_RPBE": [0.0, 0.0, 0.0]}}}, "in_rev-vdW-DF2": {"apart": {"RuCl2(CO)3*": "Ru to 1 Si; C to 1 Si; Cl to 1 Si (×2)"}, "along_the_path": {"before": {"eV_against_the_top_on_the_structures_mesh": -0.81, "parting_Ru1–C6_Å": 1.99, "bonded": "Ru to 1 Si; C to 1 Si; Cl to 1 Si (×2)"}, "top": {"eV_against_the_top_on_the_structures_mesh": 0.0, "parting_Ru1–C6_Å": 2.87, "bonded": "Ru to 2 Si; C to 1 Si; Cl to 1 Si"}, "after": {"eV_against_the_top_on_the_structures_mesh": -0.52, "parting_Ru1–C6_Å": 3.81, "bonded": "Ru to 2 Si; C to 2 Si; Cl to 1 Si"}}, "at_the_top": {"bonds_to_the_slab_Å": {"Ru1–Si(l)": [2.45, 2.48], "C6–Si(l)": [1.92], "Cl9–Si(l)": [2.19]}, "own_bonds_Å": {"Ru1–C2": 1.97, "C2–O3": 1.15, "Ru1–C4": 1.84, "C4–O5": 1.16, "C6–O7": 1.17, "Ru1–Cl8": 2.47, "Ru1–Cl9": 2.57}, "bader_charge_e": -1.6, "bader_charges_e": {"Ru1": 0.43, "C2": 0.98, "O3": -1.08, "C4": 0.93, "O5": -1.11, "C6": 0.46, "O7": -1.05, "Cl8": -0.51, "Cl9": -0.65}, "work_function_eV": {"the_layer_alone": 5.04, "with_it": 5.32}, "wavenumbers_cm-1": "123i 42 54 57 61 73 90 106 112 114 148 164 191 235 256 262 283 378 390 411 440 505 534 548 1842 1967 2042", "structure_Å": "Ru1 0.00 0.00 3.48; C2 -0.42 -0.74 5.26; O3 -0.69 -1.15 6.29; C4 -1.50 1.04 3.71; O5 -2.43 1.67 3.98; C6 -0.53 -2.80 3.17; O7 -0.62 -3.37 4.19; Cl8 1.57 1.82 4.06; Cl9 2.16 -1.39 3.54; Si(l) 0.98 0.91 1.43; Si(l) -1.27 -0.40 1.38; Si(l) -0.03 -2.99 1.33; Si(l) 2.65 -1.60 1.41"}}, "doubts": ["Some of these results are doubtful; see the notes after them."], "notes_on_the_results": {"doubts": ["RuCl2(CO)3* moves distant atoms of the slab or the layer by up to 0.45 Å, so its energy may include a change of the face itself.", "In rev-vdW-DF2 2 of 6 starts of RuCl2(CO)3* didn't stay as they were. The lowest of those became RuCl(CO)3* + Cl*, 0.07 eV below the given state, which may be short-lived.", "On PET-MAD 26 of 112 starts of RuCl2(CO)3* broke up, so it may split as it lands. Its state is only the lowest that stayed whole.", "In rev-vdW-DF2 1 of 5 starts of RuCl2(CO)3* on the clean face didn't stay as they were. The lowest of those became RuCl(CO)3* + Cl*, 0.22 eV below the given state, which may be short-lived.", "On PET-MAD 61 of 112 starts of RuCl2(CO)3* on the clean face broke up, so it may split as it lands. Its state is only the lowest that stayed whole.", "The top moves distant atoms of the slab or the layer by up to 0.46 Å, so its energy may include a change of the face itself."]}, "run_times": ["a search for a fragment's layers with the learned potential PET-MAD (86 atoms): 1,168 s on 16 vCPUs (AMD EPYC).", "anneals by molecular dynamics, and relaxations with a learned potential, and not DFT (76 atoms): 113 s on one shared H100.", "relaxations with a learned potential, and not DFT (76 atoms): 2 s on one shared H100.", "rev-vdW-DF2 relaxation of a slab in our DFT code, 5 runs (76 atoms): 38 to 109 s each on 16 vCPUs (AMD EPYC, Intel Xeon).", "rev-vdW-DF2 single point on a slab in our DFT code, with a search for lower electronic states, 6 runs (76 to 85 atoms): 19 to 353 s each on 16 vCPUs (AMD EPYC, Intel Xeon).", "a search for a fragment's poses with the learned potential PET-MAD (85 atoms): 1,937 s on 16 vCPUs (Intel Xeon).", "a search for a step's saddles with the learned potential PET-MAD (85 atoms): 2,562 s on 16 vCPUs (AMD EPYC).", "rev-vdW-DF2 search for a saddle and its ends in our DFT code, with the learned potential PET-MAD choosing the steps (85 atoms): 8,893 s on 16 vCPUs (Intel Xeon).", "r²SCAN+rVV10 single point on a slab in our DFT code, with a search for lower electronic states, 3 runs (76 to 85 atoms): 148 to 342 s each on 16 vCPUs (AMD EPYC, Intel Xeon).", "optB88-vdW single point on a slab in our DFT code, with a search for lower electronic states, 3 runs (76 to 85 atoms): 53 to 135 s each on 16 vCPUs (AMD EPYC, Intel Xeon).", "RPBE single point on a slab in our DFT code, with a search for lower electronic states, 3 runs (76 to 85 atoms): 36 to 145 s each on 16 vCPUs (AMD EPYC, Intel Xeon).", "rev-vdW-DF2 force constants of an adsorbate by finite differences in our DFT code, 2 runs (85 atoms): 1,011 to 1,515 s each on 16 vCPUs (Intel Xeon)."]}